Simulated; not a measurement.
{"formula": "Ta4FeSi", "space_group": "P4/mcc", "property": "magnetic ground state among collinear orders", "method": {"name": "r²SCAN", "program": "dft", "known_error": "On metals of V to Ni other than oxides and halides in our tests, it told rightly whether a magnet has a net moment or is an antiferromagnet in 82 of 96, made strong magnets' net moments 14% too large on average, and gave moments to 13 of 22 that have no magnetic order. Its competing phases and elements may have used any of our builds. Put on one zero, their energies agreed within 0.13 meV per atom in nine of ten, but about one magnetic run in fifty ended in another state."}, "notes": ["The moments are spins alone, and a site's is that within a sphere whose radius is about 0.4 of its atom's shortest bond.", "The values with spin–orbit coupling rest on a further run, with no atom moved and the spins started along c. All the others leave it out.", "r²SCAN puts the magnetic metals Cr, Fe and Co too low in energy beside many of their compounds, so one that has been made can seem unstable, most of all where that element is among its competing phases.", "Plain r²SCAN's moments in the antiferromagnetic metals that we tested were about right where the measured ones are large, but 1 to 2 μB too high where those are about 2 μB or less. Plain r²SCAN also gives moments, small or large, to many metals that have no magnetic order."], "caution": "Some of these results are doubtful; see the notes after them.", "values": {"magnetic_order": "antiferromagnetic", "kind_of_order_is_decided_in_this_method": true, "net_moment_μB_per_formula_unit": 0.0, "site_moments_μB": {"Fe": [1.58, -1.58]}, "with_spin_orbit": {"sizes_of_spin_moments_μB": {"Fe": 1.56}}, "without_it_on_the_same_k_points": {"sizes_of_spin_moments_μB": {"Fe": 1.58}}, "list_of_orders": [{"order": "the ground state's order (spins opposed in none of the Fe–Fe pairs at 2.48 Å and all at 6.22 Å)", "energy_meV_per_magnetic_atom": -19.3}, {"order": "spins opposed in none of the Fe–Fe pairs at 2.48 Å and half at 6.22 Å", "energy_meV_per_magnetic_atom": -10.1}, {"order": "parallel spins", "energy_meV_per_magnetic_atom": 0}, {"order": "spins opposed in half of the Fe–Fe pairs at 2.48 Å and none at 6.22 Å", "energy_meV_per_magnetic_atom": 77}, {"order": "spins opposed in all of the Fe–Fe pairs at 2.48 Å and none at 6.22 Å (0.9 μB on Fe)", "energy_meV_per_magnetic_atom": 149}]}, "structure": {"cell": {"a": 6.223, "c": 4.95}, "sites": [["Ta", "8m", 0.154, 0.333, 0], ["Fe", "2a", 0, 0, 0.25], ["Si", "2c", 0.5, 0.5, 0.25]], "relaxed_in": "r²SCAN", "starting_structure": "a calculated one, made by putting other elements into a structure from the Materials Project or the Crystallography Open Database and relaxing it with the learned potential PET-OMat"}, "ground_state": {"method": "r²SCAN", "program": "dft", "energy_above_hull_meV_per_atom": 43}, "notes_on_the_results": {"notes": ["By their coarse meshes of k-points, the list's energies can be several meV off.", "Spins are parallel out to 4.95 Å, and opposed in all of the Fe–Fe pairs at 6.22 Å and in all at 6.70 Å. The spins form alternating (110) layers, 4.4 Å apart.", "This is the lowest state found from 15 collinear starts. The list's distances and energies, per Fe, are from rougher runs with fewer k-points, on the structure relaxed from parallel spins. With the two compared states relaxed and with the full k-points, this state lies 18.1 meV per Fe below parallel spins. The list leaves out further states, from +84 up."]}}